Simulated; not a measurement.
{"formula": "Sb2S3", "space_group": "P2_1/c", "property": "relaxed structure and formation energy", "method": {"name": "r²SCAN+rVV10", "program": "dft", "known_error": "On layered crystals in our tests, it missed measured formation enthalpies by 0.08 eV per atom and volumes by 1.9% on average. Its competing phases and elements may have used any of our builds. Put on one zero, their energies agreed within 0.13 meV per atom in nine of ten, but about one magnetic run in fifty ended in another state."}, "notes": ["The values with spin–orbit coupling rest on a further run, with no atom moved. All the others leave it out.", "The hull is built from a list of measured and predicted phases of these elements, in the same method. Most of those were relaxed by a learned potential and then loosely by DFT, which in a few left the potential's cell as it was.", "A label such as Sb1 counts that element's sites, in the structure's order.", "The formation energy is relative to rhombohedral Sb and orthorhombic S₈.", "The gap in r²SCAN+rVV10 is typically 20 to 30% too narrow, by our tests."], "values": {"formation_energy_eV_per_atom": -0.286, "energy_above_hull_meV_per_atom": 34, "cohesive_energy_eV_per_atom": 3.25, "band_gap_eV": 1.77, "gap_is_direct": false, "least_direct_gap_eV": 1.83, "density_g_per_cm3": 4.32, "volume_Å3_per_atom": 26.09, "magnetic_order": "none", "formation_energy_with_spin_orbit_eV_per_atom": -0.277, "band_gap_with_spin_orbit_eV": 1.74, "least_direct_gap_with_spin_orbit_eV": 1.8, "dimensions_of_bonding": 2, "is_polar": false, "nearest_neighbours_Å": {"Sb–S": 2.44}, "neighbours": {"Sb1": "4 S (3 at 2.44 to 2.51 and 1 at 3.25 Å) [SbS₃ trigonal pyramid; 1 more S at 3.44 Å]", "Sb2": "4 S (3 at 2.47 to 2.53 and 1 at 3.16 Å) [SbS₃ trigonal pyramid; 1 more S at 3.41 Å]", "S1": "3 Sb (1 at 2.44, 1 at 2.47 and 1 at 3.16 Å, the nearest two 102° apart)", "S2": "3 Sb (1 at 2.49, 1 at 2.51 and 1 at 3.25 Å, the nearest two 100° apart)", "S3": "2 Sb at 2.50 and 2.53 Å (86° apart)"}, "shortest_distances_of_other_pairs_Å": {"Sb–Sb": 3.43}, "lowest_mixture_of_other_formulas": [{"formula": "Sb4S5", "space_group": "P2_1/m", "share_of_atoms": 0.6, "formation_energy_eV_per_atom": -0.246, "structure_is_by_analogy": true}, {"formula": "SbS2", "space_group": "C2/m", "share_of_atoms": 0.4, "formation_energy_eV_per_atom": -0.259, "structure_is_by_analogy": true}], "energy_above_that_mixture_meV_per_atom": -34}, "measured": ["Measured on Sb2S3 (orthorhombic stibnite, Pnma): band gap 1.7 eV (single crystal, optical absorption).", "Measured on Sb2S3 (orthorhombic): band gap 1.7 eV (0 K, approximate).", "Measured on Sb2S3 (antimonite, Pnma): band gap 1.7 eV.", "Measured on Sb2S3 (Pnma): cohesive energy 3.12 eV per atom (heats of formation).", "Measured on Sb2S3 (stibnite, Pnma): density 4.63 g/cm³ (calculated from X-ray cell).", "Measured on Sb2S3 (black, Pnma): density 4.6 g/cm³ (298 K).", "Measured on Sb2S3 (Pnma): density 4.6 g/cm³ (293 K).", "Measured on Sb2S3 (amorphous): formation enthalpy -147.3 kJ/mol, or -0.3053 eV/atom (298 K, orange).", "Measured on Sb2S3 (amorphous, orange): formation enthalpy -36 kcal/mol (298 K).", "Measured on Sb2S3 (orange): formation enthalpy -0.3053 eV/atom.", "Measured on Sb2S3 (Pnma): smallest direct gap 1.72 eV (single crystal, optical absorption).", "Measured on Sb2S3 (Pnma): smallest direct gap 1.72 eV (single crystal, direct, optical absorption).", "Measured on Sb2S3 (Pnma): volume 24.36 Å³/atom (diffraction).", "Measured on Sb2S3 (Pnma): volume 24.33 Å³/atom (225 K, diffraction).", "Measured on Sb2S3 (Pnma): volume 24.30 Å³/atom (diffraction)."], "structure": {"cell": {"a": 4.248, "b": 9.823, "c": 13.172, "beta": 108.32}, "sites": [["Sb", "4e", 0.1125, 0.1781, 0.4885], ["Sb", "4e", 0.3911, 0.1751, 0.7625], ["S", "4e", 0.0843, 0.6071, 0.6017], ["S", "4e", 0.3576, 0.1018, 0.348], ["S", "4e", 0.4101, 0.7072, 0.3767]], "relaxed_in": "r²SCAN+rVV10", "before_relaxation": {"source": "a calculated one from the Open Quantum Materials Database", "space_group": "P2_1/c", "cell": {"a": 4.277, "b": 10.24, "c": 13.222, "beta": 108.09}, "sites": [["Sb", "4e", 0.1088, 0.1746, 0.4887], ["Sb", "4e", 0.3887, 0.18, 0.7648], ["S", "4e", 0.0826, 0.6154, 0.5994], ["S", "4e", 0.3626, 0.1024, 0.3482], ["S", "4e", 0.4115, 0.7133, 0.3778]]}}, "notes_on_the_results": {"notes": ["DFT reaches this structure both by itself and after a learned potential has taken the relaxation's first steps. No distortion of lower symmetry was looked for, except any that an order of spins or orbitals brings, so the crystal may be unstable against one.", "Through its 4 S, each Sb shares edges with 2 Sb, and corners with 3 Sb (Sb–S–Sb 86 to 97°).", "The strongest bonds, judged by their lengths, form layers, and the shortest contact between those is S–S at 3.30 Å.", "The crystal lies 34 meV per atom above another structure of this formula, one from the Materials Project in space group Pnma, whose strongest bonds, judged by their lengths, form chains. That structure has a formation energy of −0.319 eV per atom and 24.6 Å³ per atom, and is listed with 20 atoms in its primitive cell. On its own mesh of k-points, that structure's gap is 1.5 eV in r²SCAN+rVV10.", "No moments survive from a start with parallel spins.", "The band gap is indirect, from a point near k = (0.29, 0.02, −0.19) to Γ. The least direct gap lies at Γ. Here k is in the reciprocal axes of the conventional cell."]}, "run_times": {"relaxation_and_ground_state": ["The learned potential PET-MAD, first guess at the structure, which DFT may not use (20 atoms): 13 s on 4 vCPUs (AMD EPYC).", "r²SCAN+rVV10 single point, 2 runs (20 atoms, 20 k-points, spin-polarised): 7 to 11 s each on 16 vCPUs (AMD EPYC).", "r²SCAN+rVV10 single point (20 atoms, 12 k-points): 10 s on 4 vCPUs (AMD EPYC).", "r²SCAN+rVV10 relaxation, 4 runs (20 atoms): from 8 s (12 k-points, 4 steps) to 16 s (20 k-points, 11 steps) on 16 vCPUs (AMD EPYC), summing to 48 s.", "r²SCAN+rVV10 single point with band energies, 3 runs (20 atoms, 20 k-points): from 8 s (bands at 17 k-points) to 13 s (bands at 71 k-points) on 16 vCPUs (AMD EPYC), summing to 31 s.", "r²SCAN+rVV10+SOC single point with band energies (20 atoms, 12 k-points, bands at 12 k-points): 17 s on 16 vCPUs (AMD EPYC).", "Together these used 32 vCPU-minutes."]}}